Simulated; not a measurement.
{"formula": "Na4MgGe2Se6", "space_group": "C2", "property": "surface energy and band edges", "of": {"face": "(0 2 1)", "terminations": ["Se, with Na at 0.10 Å beneath it as cut", "Na, with Se at 0.30 Å and Na at 0.71 Å beneath it as cut"]}, "method": {"name": "r²SCAN on a slab", "program": "dft"}, "notes": ["The cut breaks 12.8 Na–Se (2.94 to 3.14 Å), 1.4 Ge–Se (2.38 Å) and 1.4 Mg–Se (2.77 Å) bonds per nm², for the two new faces together.", "The slab's two sides differ, so its energy and stress are their means, and any pair of numbers is in the order of the terminations.", "The slab is bare and stoichiometric. A learned potential (PET-OMat) chose its cut.", "The remaining notes are on the crystal's structure and ground state.", "The gap in r²SCAN is typically 20 to 30% too narrow, by our tests."], "caution": "Some of these results are doubtful; see the notes after them.", "values": {"mean_surface_energy_J_per_m2": null, "ionisation_energy_eV": null, "electron_affinity_eV": null}, "structure": {"cell": {"a": 7.74, "b": 11.987, "c": 7.103, "beta": 106.85}, "sites": [["Na", "2a", 0, 0, 0], ["Na", "2a", 0, 0.3093, 0], ["Na", "2a", 0, 0.6753, 0], ["Na", "2b", 0, 0.8465, 0.5], ["Mg", "2b", 0, 0.485, 0.5], ["Ge", "4c", 0.1627, 0.1617, 0.5562], ["Se", "4c", 0.2255, 0.504, 0.2507], ["Se", "4c", 0.2292, 0.6507, 0.7207], ["Se", "4c", 0.2326, 0.3313, 0.7354]], "relaxed_in": "r²SCAN", "starting_structure": "a calculated one from the Materials Project", "slab": {"atoms": 65, "thickness_A": 22.5, "surface_cell": {"a": 7.74, "b": 9.24, "gamma": 78.7}}}, "ground_state": {"method": "r²SCAN", "program": "dft", "energy_above_hull_meV_per_atom": 0, "magnetic_order": "none"}, "notes_on_the_results": {"notes": ["As cut, the slab has an electric field inside, from a polar cut or from charge that passes between its sides, and it wasn't relaxed. Another termination of this face needn't have one. Such a field tilts a slab's levels, and makes its energy depend on its thickness. So its figures are unreliable, and none is given as a value."], "on_the_method": {"known_error": "None applies, since it gives no value."}}, "run_times": {"this_property": ["The learned potential PET-OMat, first guess at the structure, which DFT may not use (13 atoms): 10 s on 4 vCPUs (AMD EPYC).", "The learned potential PET-OMat, screening and relaxations of candidate slabs, 5 runs (at most 128 atoms): from 85 s (1 face) to 6.7 min (15 faces) on 16 vCPUs (AMD EPYC), summing to 14 min.", "r²SCAN single point, 18 runs: from 19 s (26 atoms, 36 k-points) to 11 min (130 atoms, 24 k-points, cell with vacuum) on 16 vCPUs (AMD EPYC), summing to 36 min.", "r²SCAN single point, 6 runs: from 18 s (13 atoms, 36 k-points) to 42 s (26 atoms, 24 k-points) on 4 vCPUs (AMD EPYC), summing to 2.9 min.", "r²SCAN relaxation in a fixed cell, 2 runs (6 k-points, cell with vacuum, 5 steps): 62 s (52 atoms) and 1.7 min (78 atoms) on 16 vCPUs.", "r²SCAN single point with band energies (78 atoms, 6 k-points, bands at 14 k-points, cell with vacuum): 2.6 min on 16 vCPUs (AMD EPYC).", "r²SCAN single point with band energies, 2 runs (13 atoms, bands at 1 k-point): 13 s (3×3×3 k-mesh) and 20 s (30 k-points) on 4 vCPUs.", "HSE06 single point with band energies (13 atoms, 30 k-points, bands at 5 k-points): 56 s on 16 vCPUs (AMD EPYC).", "HSE06 single point (52 atoms, 4 k-points, cell with vacuum): 2.4 min on 16 vCPUs (AMD EPYC).", "Together these used 16 vCPU-hours.", "These runs were for 7 cuts of its faces together."]}}